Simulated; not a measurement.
{"conductor": "Co (fcc)", "space_group": "Fm-3m (225)", "shape": "a free-standing (100) film", "atoms_in_the_bare_cut's_repeat": "Co10", "nominal_thickness_nm_at_PBEsol's_lattice": 1.73, "series": ["The (100) films of Co (fcc)", "Conductors' bare films of about 1.8 nm in thickness"], "about": "The ballistic conductance counts the channels that are open along the current, with the atoms at rest. It's the most that this perfect periodic structure could pass, with ideal contacts, and isn't a resistivity: a real line conducts far less once it's longer than a mean free path, and roughness can scatter its surface's states most.", "method": "Plane-wave PAW DFT in VASP, in PBEsol, r²SCAN and RPBE, at 450 eV, with the datasets Co, about 15 Å of vacuum and no dipole correction. The structure is PBEsol's, and in r²SCAN and RPBE it's scaled evenly to that method's own bulk volume, without being relaxed again. The self-consistent run, which gives the work function, has a Gaussian smearing of 0.06 eV, and k-points that span 60 Å or more. In its fixed potential we took the bands and their slopes at 190 k-points in PBEsol. Our own script then continued each level linearly across its cell of that mesh, found the chemical potential at 300 K, and averaged the number of open channels over the electrons' energies. The bulk's values are calculated likewise, along the same direction. The nominal thickness is that of a layer that holds the conductor's atoms at the bulk's mean volume for an atom. The excess energy is at 0 K, over as much of the bulk crystal as its atoms make. 1 fΩ m² is 10⁻¹⁵ Ω m², and one quantum is 77.5 µS.", "structure_found_by": "It's a flat cut through the crystal. It keeps PBEsol's bulk lattice along its plane, in the shortest repeat. PBEsol relaxed all its atoms, both as cut and from a shaken start with no symmetry. The shaken one ended no lower, to within 5 meV, so PBEsol then relaxed the other. Longer repeats and other packings weren't searched, so it needn't be the lowest form, and a real film might reconstruct or break up. PBEsol's relaxation has 0.1 eV of smearing, and k-points that span 40 Å or more. With those it also tried a start with parallel moments and one with mixed signs. As in the bulk, it was relaxed with moments, and the lowest state was kept. The other methods start from its moments. Each method's final run also started from larger moments, whose state is taken, with no further relaxation, if it's over 3 meV lower. Another magnetic order may be lower still.", "tests": "Our sums gave free electrons' exact conductance within 1% in one, two and three dimensions, but they can miscount at a node or a small gap, usually upwards, unless the mesh there is very fine. Several metals' bulk conductances are within about 1% of those that a second code, our DFT code, gave by another method, and CoSi's and CuAl2's within 3%. A finer mesh moved most tested bulks' by at most about 1%. In seven films, of Cu, Ru, Mo, NiAl, MoP, CoSi and NbAs, a cutoff of 600 eV, 5 Å more vacuum, denser k-points or a finer mesh for the bands moved r²SCAN's conductance by at most 1.1%, its excess energy by 0.4% and its work function by 0.03 eV (0.7%). ", "lab_check": "The conductance hasn't been checked against measurements. The work functions missed our check, on 24 clean faces of ten elements, in films of 1.5 nm or more, against Derry, Kern and Worth's recommended values (as arXiv:1902.07811 quotes them). On average r²SCAN's were 0.28 eV (5.9%) off, PBEsol's 0.20 eV (4.2%) and RPBE's 0.41 eV (8.7%), mostly too low, where our mark was 5%. Their changes between faces were 38 to 43% off, against a mark of 35%, though about 89% had the right sign.", "results": {"PBEsol": {"ballistic_conductance_along": {"[011]": {"in_quanta_of_2e2_over_h_per_nm_of_width": 32.6, "per_area_of_the_cross_section_per_fOhm_m2": 1.46, "the_bulk's_per_fOhm_m2": 1.66, "over_the_bulk's": 0.878, "quanta_with_the_chemical_potential_shifted_by_eV": {"-0.2": 31.3, "-0.1": 31.7, "+0.1": 32.9, "+0.2": 33.5}, "percent_in_the_up_spin": 36, "conductivity_over_the_bulk's_if_all_states_had_one_lifetime": 0.847}, "[001]": {"in_quanta_of_2e2_over_h_per_nm_of_width": 33.8, "per_area_of_the_cross_section_per_fOhm_m2": 1.51, "the_bulk's_per_fOhm_m2": 1.74, "over_the_bulk's": 0.867, "quanta_with_the_chemical_potential_shifted_by_eV": {"-0.2": 32.4, "-0.1": 32.8, "+0.1": 33.3, "+0.2": 33.4}, "percent_in_the_up_spin": 33, "conductivity_over_the_bulk's_if_all_states_had_one_lifetime": 0.847}}, "density_of_states_at_the_chemical_potential_per_eV_and_atom_of_the_conductor": 1.16, "the_bulk's_density_of_states": 1.17, "work_function_eV": 4.78, "excess_energy_eV_per_atom": 0.22, "excess_energy_per_nominal_surface_J_m2": 2.94, "moments_in_the_atoms'_spheres_muB": {"least": 1.59, "most": 1.81, "sum": 16.48}}, "r²SCAN": {"lengths_scaled_by": 1.0144, "ballistic_conductance_along": {"[011]": {"in_quanta_of_2e2_over_h_per_nm_of_width": 28.1, "per_area_of_the_cross_section_per_fOhm_m2": 1.24, "the_bulk's_per_fOhm_m2": 1.3, "over_the_bulk's": 0.952, "quanta_with_the_chemical_potential_shifted_by_eV": {"-0.2": 28.3, "-0.1": 27.9, "+0.1": 28.6, "+0.2": 29.5}, "percent_in_the_up_spin": 47, "conductivity_over_the_bulk's_if_all_states_had_one_lifetime": 0.904}, "[001]": {"in_quanta_of_2e2_over_h_per_nm_of_width": 27.3, "per_area_of_the_cross_section_per_fOhm_m2": 1.21, "the_bulk's_per_fOhm_m2": 1.26, "over_the_bulk's": 0.958, "quanta_with_the_chemical_potential_shifted_by_eV": {"-0.2": 27.6, "-0.1": 27.2, "+0.1": 27.8, "+0.2": 28.7}, "percent_in_the_up_spin": 43, "conductivity_over_the_bulk's_if_all_states_had_one_lifetime": 0.904}}, "density_of_states_at_the_chemical_potential_per_eV_and_atom_of_the_conductor": 0.648, "the_bulk's_density_of_states": 0.623, "work_function_eV": 4.34, "excess_energy_eV_per_atom": 0.188, "excess_energy_per_nominal_surface_J_m2": 2.44, "moments_in_the_atoms'_spheres_muB": {"least": 1.84, "most": 1.98, "sum": 18.94}}, "RPBE": {"lengths_scaled_by": 1.0254, "ballistic_conductance_along": {"[011]": {"in_quanta_of_2e2_over_h_per_nm_of_width": 31.9, "per_area_of_the_cross_section_per_fOhm_m2": 1.39, "the_bulk's_per_fOhm_m2": 1.59, "over_the_bulk's": 0.872, "quanta_with_the_chemical_potential_shifted_by_eV": {"-0.2": 29.5, "-0.1": 30.6, "+0.1": 32.0, "+0.2": 31.6}, "percent_in_the_up_spin": 38, "conductivity_over_the_bulk's_if_all_states_had_one_lifetime": 0.869}, "[001]": {"in_quanta_of_2e2_over_h_per_nm_of_width": 32.9, "per_area_of_the_cross_section_per_fOhm_m2": 1.43, "the_bulk's_per_fOhm_m2": 1.64, "over_the_bulk's": 0.873, "quanta_with_the_chemical_potential_shifted_by_eV": {"-0.2": 30.0, "-0.1": 31.4, "+0.1": 32.6, "+0.2": 31.7}, "percent_in_the_up_spin": 34, "conductivity_over_the_bulk's_if_all_states_had_one_lifetime": 0.869}}, "density_of_states_at_the_chemical_potential_per_eV_and_atom_of_the_conductor": 1.22, "the_bulk's_density_of_states": 1.24, "work_function_eV": 4.37, "excess_energy_eV_per_atom": 0.172, "excess_energy_per_nominal_surface_J_m2": 2.19, "moments_in_the_atoms'_spheres_muB": {"least": 1.69, "most": 1.88, "sum": 17.4}}}, "agreement_on_the_conductance_per_area": {"[011]": {"range_across_methods_as_percent_of_their_mean": 16, "it_is": "below the bulk's in every method"}, "[001]": {"range_across_methods_as_percent_of_their_mean": 22, "it_is": "below the bulk's in every method"}}, "inside_the_film": {"about": "In PBEsol. The shares of the conductance along [011] weigh each state by its projections on the atoms' spheres, which favour d orbitals.", "layers": 10, "spacings_of_the_top_layers_in_the_bulk_and_here_A": [[1.731, 1.663], [1.731, 1.759], [1.731, 1.724]], "percent_of_the_conductance_by_layer_from_the_top": [["Co", 10.8], ["Co", 9.5], ["Co", 9.8], ["Co", 9.8], ["Co", 10.1], ["Co", 10.1], ["Co", 9.8], ["Co", 9.8], ["Co", 9.5], ["Co", 10.8]]}, "structure_in_PBEsol": {"repeat_A": [[2.4482, 0.0, 0.0], [0.0, 2.4482, 0.0]], "currents'_directions": {"[011]": [1.0, 0.0, 0.0], "[001]": [0.707, 0.707, 0.0]}, "atoms_A": [["Co", 1.224, 1.224, 7.549], ["Co", 0.0, 0.0, 9.212], ["Co", 1.224, 1.224, 10.971], ["Co", 0.0, 0.0, 12.695], ["Co", 1.224, 1.224, 14.435], ["Co", 0.0, 0.0, 16.165], ["Co", 1.224, 1.224, 17.905], ["Co", 0.0, 0.0, 19.629], ["Co", 1.224, 1.224, 21.388], ["Co", 0.0, 0.0, 23.051]], "their_moments_muB": [1.81, 1.6, 1.62, 1.6, 1.61, 1.61, 1.6, 1.62, 1.6, 1.81]}, "run_times": ["PBEsol relaxation of a bulk crystal, in VASP, 2 runs (1 atoms): 10 to 25 s each on 16 vCPUs (AMD EPYC).", "PBEsol bands of a bulk crystal, in VASP (1 atoms): 62 s on 16 vCPUs (AMD EPYC).", "r²SCAN relaxation of a bulk crystal, in VASP, 2 runs (1 atoms): 33 to 88 s each on 16 vCPUs (AMD EPYC, Intel Xeon).", "r²SCAN bands of a bulk crystal, in VASP (1 atoms): 615 s on 16 vCPUs (Intel Xeon).", "RPBE relaxation of a bulk crystal, in VASP, 2 runs (1 atoms): 8 to 26 s each on 16 vCPUs (AMD EPYC, Intel Xeon).", "RPBE bands of a bulk crystal, in VASP (1 atoms): 93 s on 16 vCPUs (AMD EPYC).", "PBEsol relaxation of a film, in VASP, 3 runs (10 atoms): 210 to 1,387 s each on 16 vCPUs (AMD EPYC).", "PBEsol single point of a film, in VASP, 3 runs (10 atoms): 198 to 3,317 s each on 16 vCPUs (Intel Xeon).", "PBEsol bands of a film, in VASP (10 atoms): 931 s on 16 vCPUs (AMD EPYC).", "PBEsol single point of a bulk crystal, in VASP (1 atoms): 51 s on 16 vCPUs (AMD EPYC).", "r²SCAN bands of a film, in VASP (10 atoms): 5,330 s on 16 vCPUs (AMD EPYC).", "r²SCAN single point of a film, in VASP (10 atoms): 2,407 s on 16 vCPUs (AMD EPYC).", "r²SCAN single point of a bulk crystal, in VASP (1 atoms): 177 s on 16 vCPUs (AMD EPYC).", "RPBE bands of a film, in VASP (10 atoms): 855 s on 16 vCPUs (AMD EPYC).", "RPBE single point of a film, in VASP (10 atoms): 482 s on 16 vCPUs (AMD EPYC).", "RPBE single point of a bulk crystal, in VASP (1 atoms): 46 s on 16 vCPUs (AMD EPYC)."]}